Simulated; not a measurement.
{"formula": "SrNi2Sb2", "space_group": "I4/mmm", "property": "Mössbauer parameters", "of": {"nucleus": "121Sb"}, "method": {"name": "r²SCAN", "program": "dft", "known_error": "In our tests its isomer shifts missed 16 measured ones by 0.5 mm/s on average, and its quadrupole couplings missed 83 measured ones of various elements, three of them Sb's, by 10% in the median."}, "notes": ["The parameters are for atoms at rest. The coupling is eQVzz, for a tabulated quadrupole moment Q of −543 mb (Stone, IAEA, INDC(NDS)-0833, 2021).", "The isomer shift is against InSb, from the density at the nucleus by a straight line that is fitted to measured shifts. In our tests that line put InSb itself at +0.47 mm/s, and not at zero. How well it ranks similar crystals hasn't been tested.", "Spin–orbit coupling is left out, which can move the gradients at and beside Sb. In our tests it moved some heavy elements' by next to nothing, and Bi's in Bi₂Se₃ by over half."], "caution": "The crystal's structure or ground state is in some doubt; see the notes after the results.", "structure": {"cell": {"a": 4.434, "c": 10.82}, "sites": [["Sr", "2a", 0, 0, 0], ["Ni", "4d", 0, 0.5, 0.25], ["Sb", "4e", 0, 0, 0.359]], "relaxed_in": "r²SCAN", "starting_structure": "a calculated one from the Materials Project"}, "values": {"sites": {"Sb": {"isomer_shift_mm_per_s": 1.17, "quadrupole_coupling_mm_per_s": -9.42, "Vzz_1e21_V_per_m2": 21.5, "asymmetry": 0, "Vzz_axis": "along c"}}}, "ground_state": {"method": "r²SCAN", "program": "dft", "energy_above_hull_meV_per_atom": 7, "magnetic_order": "none"}, "notes_on_the_results": {"notes": ["By Löwdin's projections, Sb's valence shell holds 1.56 s and 3.67 p electrons, of which the p orbital along the axis of Vzz holds 1.08 electrons, and the two across it 1.30 each on average. These counts move charge from anions to cations, so they compare only between sites with like neighbours, and to about 0.03 electron. They can explain a change of tens of percent in a gradient, but no smaller one. In a few test crystals an s electron was worth about −19 mm/s of shift, and a p electron +1.", "The remaining notes are on the crystal's structure and ground state.", "Another structure of this formula, one built by analogy with a form of SrPd₂Sb₂, in space group P4/nmm, lies 6 meV per atom below the crystal."]}, "run_times": {"this_property": ["r²SCAN single point with electric field gradients, 2 runs (5 atoms): 10 s (1,728 k-points) and 50 s (4,000 k-points) on 4 vCPUs (AMD EPYC).", "r²SCAN single point (5 atoms, 864 k-points): 22 s on 4 vCPUs (AMD EPYC).", "Together these used 5.5 vCPU-minutes."]}}